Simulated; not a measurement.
{"formula": "SnO2", "space_group": "P4_2/mnm", "property": "core-level binding energy in X-ray photoemission", "of": {"line": "Sn 3d5/2"}, "method": {"name": "HSE06 without the valence electrons' spin–orbit coupling, with a core electron taken out of one atom in a supercell of 48 atoms, and the valence electrons relaxed (ΔSCF)", "program": "dft", "known_error": "In our tests without moments, this calculation in HSE06 put 15 measured lines of elements past Ti too low by 0.4 to 2.8 eV, so only differences between one element's crystals should be set against measurements."}, "notes": ["The hole leaves the supercell charged. The DFT code adds 0.61 eV for its periodic images, with the electrons' permittivity of 4.0 to 4.4 that it gives in r²SCAN.", "Counted from the valence band's top, an energy tells as much of that top as of the atom's charge, and a spectrum that is counted from the Fermi level would lie higher.", "The energies are the calculation's own, with no measured line to set their scale. In the supercell, the DFT code's search for a lower state of the electrons was off. Satellites, vibrations and surfaces are left out.", "The remaining notes are on the crystal's structure and ground state.", "The gap of an oxide of Zn, Cd, In or tetravalent Sn in r²SCAN is often half the real one."], "structure": {"cell": {"a": 4.76, "c": 3.201}, "sites": [["Sn", "2a", 0, 0, 0], ["O", "4f", 0.3059, 0.3059, 0]], "relaxed_in": "r²SCAN", "starting_structure": "a measured one from the Crystallography Open Database"}, "values": {"binding_energy_from_the_valence_band_top_eV": 481.07, "counted_from": "the valence band's top"}, "ground_state": {"method": "r²SCAN", "program": "dft", "energy_above_hull_meV_per_atom": 0, "magnetic_order": "none"}, "notes_on_the_results": {"notes": ["The same calculation in plain r²SCAN gives 484.37 eV. Part of that difference is the core's own, and alike in all of the element's crystals."]}, "run_times": {"this_property": ["HSE06 single point (6 atoms, 128 k-points): 8 s on 16 vCPUs (AMD EPYC).", "r²SCAN DFPT permittivity and Born charges with their ground state (6 atoms, 250 k-points, 250-point k-mesh for the density and further k-points of its own for the field's response): 28 s on 4 vCPUs (AMD EPYC).", "pydefect, image-charge correction: 1 s on 4 vCPUs (AMD EPYC).", "HSE06 ΔSCF core-level binding energy from a ground state and a spin-polarised core-hole run (48 atoms, 16 k-points): 14 min on 16 vCPUs (AMD EPYC).", "r²SCAN single point (6 atoms, 128 k-points): 5 s on 4 vCPUs (AMD EPYC).", "r²SCAN ΔSCF core-level binding energy from a ground state and a spin-polarised core-hole run (48 atoms, 16 k-points): 36 s on 16 vCPUs (AMD EPYC).", "Together these used 4.1 vCPU-hours."]}}